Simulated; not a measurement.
{"formula": "C6H10ClN3", "space_group": "C2/c", "property": "electric field gradients and quadrupole couplings", "method": {"name": "r²SCAN+rVV10", "program": "dft", "known_error": "In our tests on 74 crystals, 83 quadrupole couplings of various elements lay typically 10% from the measured ones, and within 25% four times in five, though small ones can be far off."}, "notes": ["The gradients are for atoms at rest. Vzz is the tensor's principal value of largest size. A coupling is the size of eQVzz/h, for the isotope's tabulated quadrupole moment Q (Stone, IAEA, INDC(NDS)-0833, 2021). A site's number counts its element's sites in the structure's order.", "Our tests had no ²H, and no ¹⁴N in a molecule. Where water or a CH₃, NH₃ or NH₄ group turns, a measured coupling is an average, and can be far smaller.", "The remaining notes are on the crystal's structure and ground state.", "In a crystal of molecules, the gap in r²SCAN+rVV10 was typically 35 to 45% narrower than by G₀W₀ in our tests."], "caution": "Some of these results are doubtful; see the notes after them.", "structure": {"cell": {"a": 16.096, "b": 8.464, "c": 11.738, "beta": 107.55}, "sites": [["C", "8f", 0.0882, 0.0554, 0.3756], ["C", "8f", 0.1449, 0.1205, 0.0546], ["C", "8f", 0.1612, 0.0126, 0.9729], ["C", "8f", 0.1915, 0.4645, 0.9408], ["C", "8f", 0.2089, 0.2991, 0.2325], ["C", "8f", 0.2148, 0.1843, 0.1401], ["H", "8f", 0.026, -0.0081, 0.8782], ["H", "8f", 0.0589, 0.4336, 0.8895], ["H", "8f", 0.0886, 0.184, 0.383], ["H", "8f", 0.079, 0.1563, 0.0475], ["H", "8f", 0.097, 0.0247, 0.2894], ["H", "8f", 0.1015, 0.4283, 0.5023], ["H", "8f", 0.1421, 0.3406, 0.2145], ["H", "8f", 0.1509, 0.323, 0.788], ["H", "8f", 0.2308, 0.2436, 0.3209], ["H", "8f", 0.2517, 0.3994, 0.2333], ["N", "8f", 0.1103, 0.4977, 0.4353], ["N", "8f", 0.2042, 0.36, 0.8595], ["N", "8f", 0.2415, 0.0292, 0.4755], ["Cl", "8f", 0.0618, 0.2811, 0.6312]], "relaxed_in": "r²SCAN+rVV10", "starting_structure": "a measured one from the Crystallography Open Database"}, "values": {"sites": {"C1": {"Vzz_1e21_V_per_m2": 0.94, "asymmetry": 0.7}, "C2": {"Vzz_1e21_V_per_m2": 1.67, "asymmetry": 0.18}, "C3": {"Vzz_1e21_V_per_m2": 4.61, "asymmetry": 0.4}, "C4": {"Vzz_1e21_V_per_m2": 2.34, "asymmetry": 0.84}, "C5": {"Vzz_1e21_V_per_m2": 1.26, "asymmetry": 0.15}, "C6": {"Vzz_1e21_V_per_m2": -3.76, "asymmetry": 0.95}, "H1": {"Vzz_1e21_V_per_m2": 2.77, "asymmetry": 0.06, "isotope": "2H", "quadrupole_coupling_size_MHz": 0.192, "highest_NQR_line_MHz": 0.146}, "H2": {"Vzz_1e21_V_per_m2": 3.13, "asymmetry": 0.18, "isotope": "2H", "quadrupole_coupling_size_MHz": 0.216, "highest_NQR_line_MHz": 0.172}, "H3": {"Vzz_1e21_V_per_m2": 2.78, "asymmetry": 0.03, "isotope": "2H", "quadrupole_coupling_size_MHz": 0.192, "highest_NQR_line_MHz": 0.146}, "H4": {"Vzz_1e21_V_per_m2": 2.84, "asymmetry": 0.1, "isotope": "2H", "quadrupole_coupling_size_MHz": 0.196, "highest_NQR_line_MHz": 0.152}, "H5": {"Vzz_1e21_V_per_m2": 2.75, "asymmetry": 0.05, "isotope": "2H", "quadrupole_coupling_size_MHz": 0.19, "highest_NQR_line_MHz": 0.145}, "H6": {"Vzz_1e21_V_per_m2": 2.97, "asymmetry": 0.17, "isotope": "2H", "quadrupole_coupling_size_MHz": 0.206, "highest_NQR_line_MHz": 0.163}, "H7": {"Vzz_1e21_V_per_m2": 2.79, "asymmetry": 0.05, "isotope": "2H", "quadrupole_coupling_size_MHz": 0.193, "highest_NQR_line_MHz": 0.147}, "H8": {"Vzz_1e21_V_per_m2": 2.22, "asymmetry": 0.23, "isotope": "2H", "quadrupole_coupling_size_MHz": 0.153, "highest_NQR_line_MHz": 0.124}, "H9": {"Vzz_1e21_V_per_m2": 2.59, "asymmetry": 0.04, "isotope": "2H", "quadrupole_coupling_size_MHz": 0.179, "highest_NQR_line_MHz": 0.136}, "H10": {"Vzz_1e21_V_per_m2": 2.78, "asymmetry": 0.07, "isotope": "2H", "quadrupole_coupling_size_MHz": 0.192, "highest_NQR_line_MHz": 0.147}, "N1": {"Vzz_1e21_V_per_m2": -6.56, "asymmetry": 0.49, "isotope": "14N", "quadrupole_coupling_size_MHz": 3.24, "highest_NQR_line_MHz": 2.83}, "N2": {"Vzz_1e21_V_per_m2": -4.19, "asymmetry": 0.82, "isotope": "14N", "quadrupole_coupling_size_MHz": 2.07, "highest_NQR_line_MHz": 1.98}, "N3": {"Vzz_1e21_V_per_m2": -8.09, "asymmetry": 0.22, "isotope": "14N", "quadrupole_coupling_size_MHz": 4.0, "highest_NQR_line_MHz": 3.22}, "Cl": {"Vzz_1e21_V_per_m2": 2.11, "asymmetry": 0.22, "Vzz_axis": "towards a neighbouring H", "isotope": "35Cl", "quadrupole_coupling_size_MHz": 4.16, "highest_NQR_line_MHz": 2.1}}}, "ground_state": {"method": "r²SCAN+rVV10", "program": "dft", "energy_above_hull_meV_per_atom": 127, "magnetic_order": "none"}, "notes_on_the_results": {"notes": ["By Löwdin's projections, Cl's p orbital along the axis of Vzz holds 1.86 electrons, and the two across it 1.92 each on average. These counts move charge from anions to cations, so they compare only between sites with like neighbours, and to about 0.03 electron. In our tests an imbalance of under 0.2 electron followed the gradient poorly.", "Where the asymmetry is near 1, Vzz's sign and axis say little.", "The remaining notes are on the crystal's structure and ground state.", "Its volume ends 7% smaller than in the measured structure from which it began. The calculation leaves out thermal and zero-point expansion."]}, "run_times": {"this_property": ["r²SCAN+rVV10 single point with electric field gradients (80 atoms, 72 k-points): 57 s on 16 vCPUs (Intel Xeon).", "r²SCAN+rVV10 single point (80 atoms, 72 k-points): 87 s on 16 vCPUs (Intel Xeon).", "Together these used 38 vCPU-minutes."]}}